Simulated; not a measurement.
{"formula": "Ca3(BO3)2", "space_group": "R-3c", "property": "lattice thermal conductivity", "of": {"temperature_K": 600}, "method": {"name": "the phonons' Boltzmann equation with three-phonon, four-phonon and isotope scattering, and wave-like tunnelling between branches, on forces from r²SCAN", "program": "The DFT code, phono3py 4.13 and FourPhonon 1.3, with our own scripts for the force constants", "known_error": "In our tests near 300 K, some in PBEsol, crystals that were too anharmonic for this method or had imaginary modes came out at 0.3 to 4 times the measured value."}, "notes": ["Wavevectors q are in the reciprocal axes of the conventional cell.", "The remaining notes are on the crystal's structure and ground state.", "The gap in r²SCAN is typically 20 to 30% too narrow, by our tests."], "caution": "Some of these results are doubtful; see the notes after them.", "values": {"conductivity_W_per_m_K": null}, "structure": {"cell": {"a": 8.624, "c": 11.773}, "sites": [["Ca", "18e", 0.3586, 0, 0.25], ["B", "12c", 0, 0, 0.1174], ["O", "36f", 0.0129, 0.1663, 0.385]], "relaxed_in": "r²SCAN", "starting_structure": "a measured one from the Crystallography Open Database"}, "ground_state": {"method": "r²SCAN", "program": "dft", "energy_above_hull_meV_per_atom": 0, "magnetic_order": "none"}, "notes_on_the_results": {"notes": ["The conductivity isn't settled, since at 600 K the calculated widths of its phonons are on average 9.2% of their frequencies, and we trust this perturbation theory only up to 8%. Without four-phonon scattering, whose calculated rates are unsure once they are so high, the mean width would be 5.4%. The fitted force constants give no imaginary phonon.", "The solution itself came to 1.58 W/(m K), as a mean over directions. That and the figures below may be far off, and count as no values. In our tests, crystals that were too anharmonic mostly came out at 0.4 to 0.9 times their measured conductivities, but CuI at 4 times. The force constants were fitted to the forces in 64 randomly displaced supercells, with Born charges found by perturbation theory with r²SCAN.", "By direction, the solution came to 1.65 W/(m K) in the plane of a and b, and 1.44 along c.", "The heat capacity is 3.12 MJ/(m³ K). In displacements as large as classical thermal motion's, the cubic forces are 19% of the harmonic ones. The strongest bonds set that figure, which says little of a loosely held atom. Over all the modes, most of which carry little heat, the phonons' widths are on average 9.2% of their frequencies, and would be 5.4% without four-phonon scattering. Four-phonon collisions make 30% of the scattering of those that carry the heat.", "Half of the heat is carried by phonons below 179 cm⁻¹, and nine tenths below 718, in a spectrum that reaches 1366 and whose widest gap runs from 933 to 1219. Half is carried by free paths of over 0.71 nm, in modes that hold 5.7% of the heat capacity. Half is carried by phonons that are faster than 2.7 km/s, and half by those that live longer than 0.31 ps. These medians follow whichever modes still carry the heat, so more scattering can raise them.", "By frequency, in steps of 200 cm⁻¹ from zero, the shares of the heat are 54, 28, 3, 9, 0, 0 and 6%. By branch, counted from the lowest at each wavevector, the first 6 carry 10, 15, 7, 3, 3 and 2%, and the other 60 together 60%.", "These are the 8 modes with the largest shares of the heat on this mesh of 375 wavevectors, each with its number of equivalent wavevectors, its frequency, speed and lifetime, and their joint share: branch 2 at q = (1/5, 0, 0), ×6, 37 cm⁻¹, 4.2 km/s, 2.1 ps, 3.2%; branch 2 at q = (1/5, 0, 1/5), ×6, 38 cm⁻¹, 4.2 km/s, 2.2 ps, 2.6%; branch 2 at q = (0, 1/5, 1/5), ×6, 44 cm⁻¹, 4.1 km/s, 2.0 ps, 2.4%; branch 3 at q = (1/5, 0, 0), ×6, 74 cm⁻¹, 7.3 km/s, 0.45 ps, 2.1%; branch 1 at q = (0, 1/5, 1/5), ×6, 38 cm⁻¹, 3.9 km/s, 1.4 ps, 1.4%; branch 1 at q = (1/5, 0, 0), ×6, 25 cm⁻¹, 2.7 km/s, 1.9 ps, 1.3%; branch 3 at q = (0, 0, 1/5), ×2, 33 cm⁻¹, 5.8 km/s, 2.1 ps, 1.2%; branch 1 at q = (1/5, 0, 1/5), ×6, 35 cm⁻¹, 3.6 km/s, 1.1 ps, 1.0%. The modes nearest Γ also stand for the longer waves that the mesh misses, so their shares, and those of the lowest frequencies, depend on the mesh. The four-phonon rates are sampled at random, so the lifetime and share of a mode that is scattered mostly that way can be far off.", "It would be 24% higher without four-phonon scattering, 6% higher with one isotope of each element, and the same by relaxation times, which treat every collision as resisting the flow. Tunnelling between modes gives 60% of it, or 0.96 W/(m K), which is left out of the shares of the heat above. Our own correction for the longest sound waves, which phono3py's mesh samples poorly, gives 3% of the conductivity. In grains of 100 nm, whose walls scatter every phonon, it is 1.57 W/(m K), or 99% as much. Of the heat in those grains, tunnelling aside, half is carried below 183 cm⁻¹ and nine tenths below 720, and the lowest three branches carry 31%. With the bulk crystal's tunnelling, the conductivity within such a grain is 1.64 W/(m K) along a, 1.64 along b and 1.42 along c. Tunnelling isn't calculated again for the mean values without four-phonon scattering, with one isotope of each element and in grains, but is held at 0.96 W/(m K).", "By the fitted force constants, the lowest optical mode at Γ is 78 cm⁻¹, with 64% of its kinetic energy on Ca and 34% on O; and the lowest mode of the waves that double the cell, at q = (0, 1/2, 1), is 34 cm⁻¹, with 64% of its kinetic energy on O and 29% on Ca. Under 40 cm⁻¹ the fit can be off by tens of cm⁻¹, and can hide a weak instability.", "At 600 K its phonons are strongly damped. Heat then also shifts their frequencies, which is left out, and can change the value by a third or more.", "A separate calculation of its harmonic spectrum, by frozen waves, found no imaginary mode at its own wavevectors.", "The remaining notes are on the crystal's structure and ground state.", "Learned potentials relaxed some other structures of this formula and put them higher, and DFT didn't calculate them, so one may still be lower."]}, "run_times": {"this_property": ["Drawing of randomly displaced supercells: 2 s on 4 vCPUs (AMD EPYC).", "r²SCAN single point, 45 runs: from 7 s (88 atoms, 4 k-points) to 23 s (110 atoms, 2×2×2 k-mesh) on 16 vCPUs, summing to 9.3 min.", "r²SCAN single point (110 atoms, 2×2×2 k-mesh): 3 s on one H100 GPU.", "r²SCAN single point, 22 runs: from 9 s (66 atoms, 4 k-points) to 79 s (110 atoms, 4 k-points) on 4 vCPUs, summing to 10 min.", "r²SCAN DFPT permittivity and Born charges with their ground state (22 atoms, 50 k-points, further k-points of its own for the field's response): 7 s on 16 vCPUs (AMD EPYC).", "phono3py and FourPhonon, phonon Boltzmann transport with three-phonon scattering and randomly sampled four-phonon processes, after a fit of force constants to given forces (22 atoms, 375 three-phonon q-points): 5.9 min on 16 vCPUs (AMD EPYC).", "Together these used 4.8 vCPU-hours and 3 s of an H100."]}}